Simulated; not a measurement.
{"kind": "the pinning of a ferroelectric domain wall by a point defect", "material": "AlN", "phase": "wurtzite (P6₃mc), whose non-polar parent has flat hexagonal layers. That phase is assumed, and needn't be the stable one, nor switch in practice", "condition": "on its own relaxed lattice", "wall": "180° wall on (11-20), the armchair inversion boundary", "defect": "Cd in place of Al, with a charge of −1", "site": "at (0.333, 0.667, 0) of the non-polar parent's cell", "method": "Plane-wave PAW DFT at 0 K, with no applied field and no zero-point energy, in our DFT code, whose builds are named with the runs below. The main method is r²SCAN+rVV10, on whose forces the structures were relaxed. The periodic cell has 240 sites and two walls, and is 23 Å long. Its vectors are held at the clean cell's, midway through a step. The defect repeats every 9.9 Å along the wall, one to 107 Å², and every energy is for that area. A uniform background balances its charge, with no correction. Its images make a charged sheet, whose field can attract a wall that is more polarisable than a domain. One wall was put at 6 places, 1.6 Å apart. At each, the defect began on its own site, wherever the switching had carried that, and its diffusion wasn't searched. Deep in a domain the defect lies 7.0 Å or more from either wall. Each time DFT relaxed it, the learned potential PET-MAD then relaxed 11 shaken copies, and DFT tried the lowest other forms that it found, and those from the wall's other places, if any. A wall's stated distance leaves out any slide or lean of under a fifth of a step. At its lowest place, the host's moves and any empty site count from a clean cell whose wall lies only about there, which can shift them by 0.1 Å or more. A climbing elastic band joins each place to the next. It began on the clean wall's path, and on another too where PET-MAD found a lower one from other orders of the moving rows. The wall was held flat, so that all the rows of atoms in one plane reverse together, and PET-MAD proposed the band's steps. A wall that moves row by row meets lower barriers. The values in r²SCAN, PBEsol, LDA and HSE06 are single points on the main method's structures, stretched to each one's own lattice, which tend to agree better than separate relaxations would. Our DFT code's energies are on a shifted 2×2×1 k-mesh, at a cutoff of 540 eV (510 in HSE06). Its search for lower electronic states was on for each of those points, which were closed shells, without spin.", "numerical_checks": "For 55 cases in AlN, GaN and ZnO, a cell of 1.5 or 2 times the area, with longer columns, changed 54 bindings by 0.012 eV on average (7% of their mean size, and 0.15 eV at most, though some under 0.04 eV rose by half or more), and one by 0.22 eV, or 46% (GaN's N vacancy with a charge of +3, which took another form in the wider cell). But the barrier through the defect, less the clean wall's, fell in 46 of the 47 that have one, on average by about 100% of its mean size, and in nine enough to change its sign. For three defects in PbTiO₃, at 2.25 times the area, those two changes were 27% and 87%. For six at HfO₂'s Pbca wall, at twice the area, they were 7% and 104%, and for a charged vacancy the second changed sign. At another of HfO₂'s (010) walls three bindings fell by 8 to 38%, most for a charged vacancy that had held the wall partway through a step. So barriers, and such bindings, hold only for the cell that is named. Other walls of fluorites, and the niobates, hadn't been compared so. In 16 cases VASP's bindings on the same structures differed by 4% on average. Three times as many shaken copies changed none of 15 defects in AlN, HfO₂ and PbTiO₃ by over 1 meV, but shakes can miss a lower form altogether. Only fluorites can have had such starts, and the method says if they did. ", "series": ["The 180° wall on (11-20), the armchair inversion boundary, in AlN, on its own relaxed lattice, with a defect at (0.333, 0.667, 0) of the non-polar parent's cell, in a supercell of 240 sites, changing the defect"], "lab_check": "No measured barrier or binding energy was found, nor any directly measured wall energy, so those are unchecked. The main method met five of six marks on walls' structure and gap, which were set beforehand. At GaN's (10-10) wall one domain's Ga layers lie 7.5 pm along c from the other's N layers, against a measured 8 ± 1 (7% less), and the wall expands by 4.7 pm, against 0 ± 4, which is the miss (1.7% of the planes' spacing; Labat et al., doi:10.1021/acsnano.5b03857). That plane is lower than (11-20), as is seen. The gap there is unchanged within 0.4%, where luminescence suggests a fall of 0.55% (arXiv:1607.04036). That met its mark only barely, so small changes of a gap shouldn't be trusted. In GaN with 31% Sc, the steps between facing columns are 2% larger for the metals, and 15% smaller for N, than those imaged in a film that its authors modelled at that share (arXiv:2312.08645).", "frame": "The wall lies in the xy plane, with the domain A above it and B below, and a step moves it upwards, so that B grows. From the non-polar parent, A's cations are shifted against its anions towards +x, and B's towards −x, and at a 90° wall both towards +z as well. A row is a line of atoms along x.", "meanings": "The binding energy is how far the lowest of the wall's places lies below the defect deep in the domain that it prefers. It's about zero or negative for a defect that repels the wall. The highest climb is the largest rise from any place to a later one as the wall passes, where steps beyond those calculated are taken to have the clean barrier.", "binding_energy_eV": {"r²SCAN+rVV10": 0.031, "r²SCAN": 0.032, "PBEsol": 0.024, "LDA": 0.024, "HSE06": 0.03}, "energy_deep_in_B_less_that_deep_in_A_eV": {"r²SCAN+rVV10": 0.0, "r²SCAN": 0.0, "PBEsol": 0.0, "LDA": 0.0, "HSE06": 0.0}, "clean_wall's_barrier_eV": {"r²SCAN+rVV10": 2.042, "r²SCAN": 2.048, "PBEsol": 1.873, "LDA": 1.946, "HSE06": 2.017}, "barrier_of_the_step_through_the_defect_upwards_and_downwards_eV": {"r²SCAN+rVV10": [1.978, 1.978], "r²SCAN": [1.994, 1.994], "PBEsol": [1.816, 1.816], "LDA": [1.883, 1.883], "HSE06": [1.972, 1.972]}, "highest_climb_to_pass_the_defect_upwards_and_downwards_eV": {"r²SCAN+rVV10": [2.293, 2.293], "r²SCAN": [2.306, 2.306], "PBEsol": [2.094, 2.093], "LDA": [2.168, 2.167], "HSE06": [2.269, 2.269]}, "agreement": "The methods agree on the sign of the defect's binding energy to the wall, and span 25% of the largest value. The methods agree on the sign of the barrier of the step through the defect, as the mean of its two directions, less the clean wall's, and span 30% of the largest value. The methods agree on the sign of the highest climb to pass the defect, in the harder direction, less the clean wall's barrier, and span 14% of the largest value.", "as_the_wall_passes": {"states": ["defect deep in A", "wall 3.9 Å below the defect", "top of band 1", "wall 2.3 Å below the defect", "top of band 2", "wall 0.8 Å below the defect", "top of band 3", "wall 0.8 Å above the defect", "top of band 4", "wall 2.3 Å above the defect", "top of band 5", "wall 3.9 Å above the defect", "defect deep in B"], "energies_eV": {"r²SCAN+rVV10": [0.0, -0.032, 2.091, 0.15, 2.261, 0.134, 2.112, 0.134, 2.261, 0.15, 2.09, -0.031, 0.0], "r²SCAN": [0.0, -0.032, 2.092, 0.147, 2.274, 0.141, 2.135, 0.141, 2.274, 0.148, 2.092, -0.032, 0.0], "PBEsol": [0.0, -0.024, 1.923, 0.142, 2.07, 0.107, 1.923, 0.107, 2.069, 0.142, 1.924, -0.024, 0.0], "LDA": [0.0, -0.024, 1.999, 0.145, 2.143, 0.115, 1.998, 0.115, 2.143, 0.145, 1.998, -0.024, 0.0], "HSE06": [0.0, -0.03, 2.06, 0.142, 2.239, 0.127, 2.099, 0.127, 2.239, 0.142, 2.06, -0.03, 0.0]}}, "in_r²SCAN+rVV10": {"clean_wall_energy_mJ_per_m2": 299, "single_domain": {"lattice_Å": {"a": 3.104, "c": 4.973}, "change_of_polarisation_as_the_wall_passes_by_Berry_phases_µC_per_cm2": 269.7}, "deep_in_A": {"Cd in place of Al": {"distances_to_the_nearest_counter_ions_Å": [2.16, 2.16, 2.16, 2.18, 3.1], "Bader_charge": 0.96}, "furthest_move_of_a_host_atom": "N, by 0.29 Å"}, "deep_in_B": {"Cd in place of Al": {"distances_to_the_nearest_counter_ions_Å": [2.16, 2.16, 2.16, 2.18, 3.1], "Bader_charge": 0.96}, "furthest_move_of_a_host_atom": "N, by 0.30 Å"}, "at_the_lowest_of_the_wall's_places": {"Cd in place of Al": {"distances_to_the_nearest_counter_ions_Å": [2.16, 2.16, 2.17, 2.18, 3.09], "Bader_charge": 0.96}, "furthest_move_of_a_host_atom": "N, by 0.29 Å"}}, "from_the_last_filled_level_to_the_first_empty_one_on_the_k-mesh_deep_in_A_deep_in_B_and_at_the_lowest_place_eV": {"about": "The charged sheet bends the bands across this cell, which can narrow these by 1 eV or more, and in a squat cell its images can widen them. So they're neither the crystal's gap nor a lone defect's level.", "r²SCAN+rVV10": [4.68, 4.68, 4.68], "HSE06": [5.44, 5.44, 5.43], "with_the_walls_and_no_defect": {"r²SCAN+rVV10": 5.43, "HSE06": 6.19}}, "structure_in_r²SCAN+rVV10": {"about": "The atoms within 3.9 Å of the defect at the lowest of the wall's places, in Å from it.", "atoms": ["Cd 0.000 0.000 0.000", "N -0.697 -1.013 1.779", "N -0.695 2.048 0.003", "N -0.702 -1.019 -1.782", "N 2.180 0.004 0.002", "N -3.093 0.005 0.003", "Al 2.516 -0.896 1.568", "Al 2.521 -0.900 -1.566", "Al 2.518 1.812 0.006", "Al -2.526 -0.903 -1.578", "Al -0.028 0.014 -3.113", "Al -2.528 -0.902 1.580", "Al -2.528 1.825 0.006", "Al -0.018 -2.699 -1.585", "Al -0.023 -2.701 1.587", "Al -0.017 2.729 -1.553", "Al -0.023 2.727 1.559", "Al -0.021 -0.007 3.143", "N -0.584 1.794 -3.090", "N -0.599 -3.571 0.002", "N 1.882 -2.681 -1.557", "N 1.898 0.007 -3.092", "N 1.885 -2.683 1.566", "N 1.882 2.702 -1.547", "N 1.886 2.699 1.558", "N 1.886 0.003 3.119", "N -0.599 1.801 3.119"]}, "run_times": ["r²SCAN+rVV10 relaxation of the unit cell in our DFT code, with starts or steps proposed by the learned potential PET-MAD, and its Berry phases (4 atoms): 26 s on 8 vCPUs (AMD EPYC).", "r²SCAN+rVV10 relaxations and elastic bands of a clean wall in our DFT code, with starts or steps proposed by the learned potential PET-MAD (60 atoms): 322 s on 8 vCPUs (AMD EPYC).", "r²SCAN+rVV10 single points in our DFT code, with a search for lower electronic states (60 atoms): 61 s on 8 vCPUs (AMD EPYC).", "r²SCAN+rVV10 relaxations and elastic bands of the clean wall in the defect's cell, in our DFT code, with starts or steps proposed by the learned potential PET-MAD (240 atoms): 3,493 s on 16 vCPUs (AMD EPYC).", "r²SCAN+rVV10 relaxations of the defect with the wall at one place, in our DFT code, with starts or steps proposed by the learned potential PET-MAD, 8 runs (240 atoms): 149 to 315 s each on 16 vCPUs (AMD EPYC, Intel Xeon).", "r²SCAN+rVV10 relaxations in our DFT code, where the defect's forms at the wall's places differed, from each other's: 16 s on 16 vCPUs (AMD EPYC).", "r²SCAN+rVV10 elastic bands of one step of the wall, in our DFT code, with starts or steps proposed by the learned potential PET-MAD, 5 runs (240 atoms): 1,207 to 3,836 s each on 16 vCPUs (Intel Xeon).", "r²SCAN+rVV10 single points in our DFT code, with a search for lower electronic states, 2 runs (240 atoms): 378 to 1,118 s each on 16 vCPUs (AMD EPYC, Intel Xeon).", "r²SCAN relaxation of the unit cell in our DFT code, with starts or steps proposed by the learned potential PET-MAD, and its Berry phases (4 atoms): 22 s on 8 vCPUs (AMD EPYC).", "r²SCAN single points in our DFT code, with a search for lower electronic states, 2 runs (240 atoms): 565 to 807 s each on 16 vCPUs (Intel Xeon).", "PBEsol relaxation of the unit cell in our DFT code, with starts or steps proposed by the learned potential PET-MAD, and its Berry phases (4 atoms): 20 s on 8 vCPUs (AMD EPYC).", "PBEsol single points in our DFT code, with a search for lower electronic states, 2 runs (240 atoms): 165 to 2,216 s each on 16 vCPUs (AMD EPYC, Intel Xeon).", "LDA relaxation of the unit cell in our DFT code, with starts or steps proposed by the learned potential PET-MAD, and its Berry phases (4 atoms): 17 s on 8 vCPUs (AMD EPYC).", "LDA single points in our DFT code, with a search for lower electronic states, 2 runs (240 atoms): 189 to 398 s each on 16 vCPUs (AMD EPYC).", "HSE06 relaxation of the unit cell in our DFT code, with starts or steps proposed by the learned potential PET-MAD (4 atoms): 19 s on 8 vCPUs (AMD EPYC).", "HSE06 single points in our DFT code, with a search for lower electronic states (240 atoms): 85 s on one H200.", "HSE06 single points in our DFT code, with a search for lower electronic states (240 atoms): 171 s on one H100."]}